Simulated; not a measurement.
{"formula": "Co2Ni6Ir", "space_group": "C2/m", "property": "electric field gradients and quadrupole couplings", "method": {"name": "r²SCAN", "program": "our DFT code", "known_error": "These runs use our DFT code's usual PAW data, as the ground state did."}, "notes": ["The gradients are for atoms at rest. Vzz is the tensor's principal value of largest size. A coupling is the size of eQVzz/h, for the isotope's tabulated quadrupole moment Q (Stone, IAEA, INDC(NDS)-0833, 2021). A site's number counts its element's sites in the structure's order.", "Spin–orbit coupling is left out, which can move the gradients at and beside Ir. In our tests it moved some heavy elements' by next to nothing, and Bi's in Bi₂Se₃ by over half.", "The gradients are those of the magnetic state, whose order, uneven filling of the orbitals or slight distortion can give a site a gradient or an asymmetry that the structure's symmetry forbids. Where it makes a site's atoms differ, the largest is given. An NQR line leaves out the hyperfine field of that order, which would split it.", "The remaining notes are on the crystal's structure and ground state.", "r²SCAN puts the magnetic metals Cr, Fe and Co too low in energy beside many of their compounds, so one that has been made can seem unstable, most of all where that element is among its competing phases.", "The magnetic orders were compared without spin–orbit coupling, which is strong on Ir, and can change which is lowest.", "r²SCAN can give a metal moments that are too large, or that the real one lacks, and can choose the wrong order."], "caution": "Some of these results are doubtful; see the notes after them.", "values": {"sites": {"Co": {"Vzz_1e21_V_per_m2": 1.69, "asymmetry": 0.99, "isotope": "59Co", "quadrupole_coupling_size_MHz": 17.1, "highest_NQR_line_MHz": 3.28}, "Ni1": {"Vzz_1e21_V_per_m2": -1.29, "asymmetry": 0.35, "isotope": "61Ni", "quadrupole_coupling_size_MHz": 5.05, "highest_NQR_line_MHz": 2.58}, "Ni2": {"Vzz_1e21_V_per_m2": -2.64, "asymmetry": 0.03, "isotope": "61Ni", "quadrupole_coupling_size_MHz": 10.3, "highest_NQR_line_MHz": 5.17}, "Ni3": {"Vzz_1e21_V_per_m2": -1.51, "asymmetry": 0.16, "isotope": "61Ni", "quadrupole_coupling_size_MHz": 5.93, "highest_NQR_line_MHz": 2.98}, "Ir": {"Vzz_1e21_V_per_m2": 4.31, "asymmetry": 0.69, "Vzz_axis": "along b", "isotope": "191Ir", "quadrupole_coupling_size_MHz": 85.0, "highest_NQR_line_MHz": 45.7}}}, "structure": {"cell": {"a": 8.009, "b": 3.515, "c": 7.549, "beta": 109.84}, "sites": [["Co", "4i", 0.3301, 0, 0.7691], ["Ni", "4i", 0.0006, 0, 0.663], ["Ni", "4i", 0.3337, 0, 0.1149], ["Ni", "4i", 0.3331, 0, 0.4476], ["Ir", "2a", 0, 0, 0]], "relaxed_in": "r²SCAN", "starting_structure": "a calculated one from the Alexandria database"}, "ground_state": {"method": "r²SCAN", "program": "our DFT code", "energy_above_hull_meV_per_atom": 22, "magnetic_order": "ferromagnetic"}, "notes_on_the_results": {"notes": ["By Löwdin's projections in our DFT code, Ir's d orbitals hold 8.12 electrons, and dxy + dx²−y² − (dxz + dyz)/2 − dz² is 0.00, with z along the axis of Vzz. These counts move charge from anions to cations, so they compare only between sites with like neighbours, and to about 0.03 electron. A positive imbalance makes Vzz more positive, but uneven p orbitals, which aren't counted, often outweigh it.", "The gradient at Ir is less sure than the known error says.", "The gradient at Ni1, Ni2 and Ni3 is less sure than the known error says. In our repeats of gradients over 0.3 × 10²¹ V/m² that passed our other checks, our DFT code's and VASP's sizes differed by over a quarter at 17 of 48 sites of Ni, against 4% of the sites of most other elements.", "At Co, Ni1, Ni2 and Ni3, a coarser mesh of k-points may change the gradient by up to a quarter, or by 0.04 × 10²¹ V/m² where it is small.", "Where the asymmetry is near 1, Vzz's sign and axis say little."]}, "run_times": {"this_property": ["Our DFT code, r²SCAN single point with electric field gradients (9 atoms, 4,200 k-points, spin-polarised): 5.9 min on 16 vCPUs (Intel Xeon).", "Our DFT code, r²SCAN single point with electric field gradients on a coarser k-mesh as a check (9 atoms, 1,944 k-points, spin-polarised): 2.2 min on 16 vCPUs (Intel Xeon).", "Our DFT code, r²SCAN single point (9 atoms, 980 k-points, spin-polarised): 1.7 min on 16 vCPUs (AMD EPYC).", "Together these used 2.6 vCPU-hours."]}}